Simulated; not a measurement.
{"formula": "Nb2CoZn3", "space_group": "P6_3/mmc", "property": "relaxed structure and formation energy", "method": {"name": "r²SCAN", "program": "dft", "known_error": "On magnetic metals in our tests, it missed measured formation enthalpies by 0.08 eV per atom and volumes by 2% on average. Its competing phases and elements may have used any of our builds. Put on one zero, their energies agreed within 0.13 meV per atom in nine of ten, but about one magnetic run in fifty ended in another state."}, "notes": ["A learned potential took the relaxation's first steps, and DFT finished it. No distortion of lower symmetry was looked for, except any that an order of spins or orbitals brings, so the crystal may be unstable against one.", "The hull is built from a list of measured and predicted phases of these elements, in the same method. Most of those were relaxed by a learned potential and then loosely by DFT, which in a few left the potential's cell as it was.", "In our tests the cohesive energies of 22 transition metals missed by 0.4 eV per atom on average, and a compound carries its elements' errors in proportion.", "The states at the Fermi level are averaged over about 0.1 eV.", "The formation energy is relative to bcc Nb, ferromagnetic fcc Co (lower in r²SCAN than its usual form) and hcp Zn.", "Our list of phases has no other structure of this formula, so none was compared.", "r²SCAN puts the magnetic metals Cr, Fe and Co too low in energy beside many of their compounds, so one that has been made can seem unstable, most of all where that element is among its competing phases. In our tests, the formation energies of CoSb, Co₂P, Zr₂Co, HfCo₂, FeGe, FeSi and Cr₃Si lay about 0.1 to 0.2 eV per atom above measured ones, but those of Pt's alloys with Cr or Fe (CrPt₃, FePt, FePt₃ and Fe₃Pt) lay about as far below.", "r²SCAN can give a metal moments that are too large, or that the real one lacks, and can choose the wrong order."], "values": {"formation_energy_eV_per_atom": -0.152, "energy_above_hull_meV_per_atom": 58, "cohesive_energy_eV_per_atom": 3.82, "band_gap_eV": 0.0, "states_at_fermi_level_per_eV_per_atom": 0.64, "unenhanced_sommerfeld_coefficient_mJ_per_K2_per_mol_of_atoms": 1.51, "density_g_per_cm3": 8.52, "volume_Å3_per_atom": 14.32, "magnetic_order": "antiferromagnetic", "kind_of_order_is_decided_in_this_method": true, "net_moment_μB_per_formula_unit": 0.0, "dimensions_of_bonding": 3, "is_polar": false, "nearest_neighbours_Å": {"Zn–Zn": 2.43, "Co–Zn": 2.5, "Nb–Co": 2.89}, "neighbours": {"Nb": "3 Co at 2.89 Å, 9 Zn at 2.91 Å and 4 Nb (3 at 3.02 and 1 at 3.08 Å)", "Co": "6 Zn at 2.50 Å and 6 Nb at 2.89 Å [icosahedron]", "Zn": "4 Zn (2 at 2.43 and 2 at 2.50 Å), 2 Co at 2.50 Å and 6 Nb at 2.91 Å [icosahedron]"}, "lowest_mixture_of_other_formulas": [{"formula": "NbZn2", "space_group": "P6_3/mmc", "share_of_atoms": 0.45, "formation_energy_eV_per_atom": -0.232, "structure_is_from": "the Materials Project"}, {"formula": "NbCo2Zn", "space_group": "Fm-3m", "share_of_atoms": 0.333, "formation_energy_eV_per_atom": -0.182, "structure_is_from": "the Materials Project"}, {"formula": "Nb6Zn7", "space_group": "R-3m", "share_of_atoms": 0.217, "formation_energy_eV_per_atom": -0.204, "structure_is_from": "the Materials Project"}], "energy_above_that_mixture_meV_per_atom": 58}, "structure": {"cell": {"a": 4.928, "c": 8.17}, "sites": [["Nb", "4f", "1/3", "2/3", 0.0615], ["Co", "2a", 0, 0, 0], ["Zn", "6h", 0.831, 0.662, 0.25]], "relaxed_in": "r²SCAN", "before_relaxation": {"source": "a calculated one from the Alexandria database", "space_group": "P6_3/mmc", "cell": {"a": 4.97, "c": 8.149}, "sites": [["Nb", "4f", "1/3", "2/3", 0.0584], ["Co", "2a", 0, 0, 0], ["Zn", "6h", 0.8321, 0.6642, 0.25]]}}, "run_times": {"relaxation_and_ground_state": ["The learned potential PET-OMat, first guess at the structure, which DFT may not use (12 atoms): 8 s on 4 vCPUs (Intel Xeon).", "r²SCAN single point, 6 runs (12 atoms): from 13 s (320 k-points, light settings) to 44 s (8×8×8 k-mesh, spin-polarised, light settings) on 4 vCPUs (Intel Xeon), summing to 2.9 min.", "r²SCAN single point, 6 runs (spin-polarised): from 8 s (24 atoms, 192 k-points, light settings) to 24 s (24 atoms, 160 k-points, light settings) on 16 vCPUs, summing to 92 s.", "r²SCAN relaxation, 2 runs (12 atoms, 320 k-points, spin-polarised): 8 s (6 steps) and 20 s (5 steps) on 16 vCPUs.", "r²SCAN single point with band energies (12 atoms, 600 k-points, bands at 173 k-points, spin-polarised): 28 s on 16 vCPUs (Intel Xeon).", "Together these used 52 vCPU-minutes."]}}